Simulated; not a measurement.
{"formula": "C6H6N4O4", "space_group": "P-1", "property": "relaxed structure and formation energy", "method": {"name": "r²SCAN+rVV10", "program": "dft", "known_error": "On molecular and organic crystals with hydrogen in our tests, none with a Hubbard U, it put 14 formation energies 0.1 eV per atom below their measured enthalpies, and made volumes 5% too small, on average. Its competing phases and elements may have used any of our builds. Put on one zero, their energies agreed within 0.13 meV per atom in nine of ten, but about one magnetic run in fifty ended in another state."}, "notes": ["The hull is built from a list of measured and predicted phases of these elements, in the same method. Most of those were relaxed by a learned potential and then loosely by DFT, which in a few left the potential's cell as it was.", "The formation energy leaves out zero-point energy, which matters with so much hydrogen, and in our tests those of compounds rich in N–H bonds lay 0.06 to 0.19 eV per atom below their measured enthalpies.", "The cohesive energy is relative to free atoms, and not to free molecules.", "An organic compound can lie far above the hull and still keep, since its bonds change only over high barriers.", "The groups are judged by their atoms' distances, and leave out bonds to metals.", "A label such as C1 counts that element's sites, in the structure's order.", "The formation energy is relative to graphite, H₂ molecules, O₂ molecules and N₂ molecules."], "caution": "Some of these results are doubtful; see the notes after them.", "values": {"formation_energy_eV_per_atom": -0.185, "energy_above_hull_meV_per_atom": 444, "cohesive_energy_eV_per_atom": 4.73, "band_gap_eV": 1.63, "gap_is_direct": false, "least_direct_gap_eV": 1.64, "density_g_per_cm3": 1.88, "volume_Å3_per_atom": 8.77, "magnetic_order": "none", "covalent_groups_of_non_metals_per_formula_unit": {"C6H6N4O4": 1}, "dimensions_of_bonding": 0, "is_polar": false, "nearest_neighbours_Å": {"H–N": 1.01, "C–H": 1.08, "O–N": 1.24, "C–N": 1.33}, "neighbours": {"C1, C3, C4 and C5": "1 N at 1.33 to 1.42 Å and 2 C at 1.38 to 1.44 Å", "C2 and C6": "1 H at 1.08 Å and 2 C at 1.38 to 1.40 Å (C–C–C 122 to 124°)", "H1 and H4": "1 N at 1.01 Å, facing 1 O at 2.05 to 2.10 Å (N–H···O 152 to 157°)", "H2 and H5": "1 N at 1.01 Å, facing 1 O at 1.93 to 1.96 Å (N–H···O 123°)", "H3 and H6": "1 C at 1.08 Å", "O1, O2, O3 and O4": "1 N at 1.24 Å", "N1 and N3": "2 H at 1.01 Å (118 to 119° apart) and 1 C at 1.33 to 1.34 Å", "N2 and N4": "2 O at 1.24 Å (121 to 122° apart) and 1 C at 1.42 Å"}, "lowest_mixture_of_other_formulas": [{"formula": "NH4HCO3", "space_group": "Pccn", "share_of_atoms": 0.5, "formation_energy_eV_per_atom": -0.965, "structure_is_from": "the Materials Project"}, {"formula": "C3H3O3N3", "space_group": "C2/c", "share_of_atoms": 0.2, "formation_energy_eV_per_atom": -0.711, "structure_is_from": "the Materials Project"}, {"formula": "C", "share_of_atoms": 0.2}, {"formula": "N2", "space_group": "P4_2/mnm", "share_of_atoms": 0.1, "formation_energy_eV_per_atom": -0.047, "structure_is_from": "the Materials Project"}], "energy_above_that_mixture_meV_per_atom": 444}, "measured": ["Measured at 295 K: a = 7.129 Å, b = 7.177 Å, c = 9.129 Å, α = 67.71°, β = 86.69° and γ = 62.21° (Zhou et al., Acta Crystallographica E, 2008; COD 2218124). The relaxed volume is 7.2% smaller. In the measured cell, the relaxed fractional coordinates put every atom but H within 0.10 Å of its measured place, and every H within 0.22 Å. A measured place of H is often rough, above all where it was found with X-rays, which hardly see H and put it too near the atom that it is bonded to.", "Measured: volume 9.46 Å³/atom (295 K, diffraction)."], "structure": {"cell": {"a": 6.764, "b": 7.097, "c": 9.027, "alpha": 67.75, "beta": 87.94, "gamma": 62.58}, "sites": [["C", "2i", 0.2337, 0.136, 0.4683], ["C", "2i", 0.2351, 0.138, 0.3133], ["C", "2i", 0.2505, 0.3077, 0.1767], ["C", "2i", 0.2553, 0.3192, 0.4871], ["C", "2i", 0.2541, 0.4964, 0.1999], ["C", "2i", 0.2607, 0.4941, 0.3531], ["H", "2i", 0.2092, 0.8399, 0.5729], ["H", "2i", 0.2293, 0.9555, 0.7065], ["H", "2i", 0.2219, 0.0011, 0.2958], ["H", "2i", 0.2665, 0.1489, 0.0265], ["H", "2i", 0.2694, 0.4112, 0.9352], ["H", "2i", 0.2702, 0.6332, 0.3684], ["O", "2i", 0.2425, 0.8506, 0.1002], ["O", "2i", 0.2518, 0.6972, 0.9313], ["O", "2i", 0.265, 0.1762, 0.7622], ["O", "2i", 0.2911, 0.4906, 0.6488], ["N", "2i", 0.2113, 0.9709, 0.5912], ["N", "2i", 0.2498, 0.6914, 0.0706], ["N", "2i", 0.2606, 0.2892, 0.035], ["N", "2i", 0.2711, 0.3294, 0.6399]], "relaxed_in": "r²SCAN+rVV10", "before_relaxation": {"source": "a measured one from the Crystallography Open Database", "space_group": "P-1", "cell": {"a": 7.129, "b": 7.177, "c": 9.129, "alpha": 67.71, "beta": 86.69, "gamma": 62.21}, "sites": [["C", "2i", 0.2346, 0.1346, 0.4681], ["C", "2i", 0.2361, 0.1347, 0.3155], ["C", "2i", 0.2492, 0.3019, 0.1788], ["C", "2i", 0.2536, 0.3168, 0.4838], ["C", "2i", 0.2543, 0.4873, 0.2006], ["C", "2i", 0.26, 0.4879, 0.3509], ["H", "2i", 0.2023, 0.8653, 0.5752], ["H", "2i", 0.2135, 0.97, 0.6852], ["H", "2i", 0.2277, 0.0156, 0.3035], ["H", "2i", 0.2522, 0.1681, 0.0322], ["H", "2i", 0.264, 0.3854, 0.9545], ["H", "2i", 0.2683, 0.6068, 0.3631], ["O", "2i", 0.2463, 0.8362, 0.0987], ["O", "2i", 0.2542, 0.6848, 0.9341], ["O", "2i", 0.2585, 0.1828, 0.7569], ["O", "2i", 0.2894, 0.4871, 0.6423], ["N", "2i", 0.2144, 0.9702, 0.5909], ["N", "2i", 0.2513, 0.6803, 0.071], ["N", "2i", 0.2559, 0.2829, 0.0385], ["N", "2i", 0.2674, 0.3299, 0.6357]]}}, "notes_on_the_results": {"notes": ["DFT reaches this structure both by itself and after a learned potential has taken the relaxation's first steps. No distortion of lower symmetry was looked for, except any that an order of spins or orbitals brings, so the crystal may be unstable against one.", "Its volume ends 7% smaller than in the measured structure from which it began. The calculation leaves out thermal and zero-point expansion.", "The strongest bonds, judged by their lengths, form separate C₆H₆O₄N₄ groups, and the shortest contact between those is H–O at 2.05 Å. Between atoms other than H it is O–N at 2.86 Å.", "Learned potentials relaxed some other structures of this formula and put them higher, and DFT didn't calculate them. The nearest is in space group Cc, and is estimated to lie about 75 meV per atom higher.", "The relaxed crystal is itself among the listed phases, and the Materials Project or the COD lists a sample in its space group.", "No moments survive from a start with parallel spins.", "The band gap is indirect, from a point near k = (−0.22, 0.28, 0.58) to a point near k = (−0.16, 0.31, 0.38). At their nearest, the two edges' k-points lie 0.17 Å⁻¹ apart. The least direct gap lies at the zone-boundary point k = (0, 0.5, 0.5). Here k is in the reciprocal axes of the conventional cell.", "In our tests on crystals of molecules, so narrow a gap in r²SCAN+rVV10 was typically 25 to 40% narrower than HSE06's, which may itself be too narrow."]}, "run_times": {"relaxation_and_ground_state": ["The learned potential PET-MAD, first guess at the structure, which DFT may not use (40 atoms): 35 s on 4 vCPUs (AMD EPYC).", "r²SCAN+rVV10 single point, 2 runs (40 atoms, 36 k-points, spin-polarised): 9 to 10 s each on 16 vCPUs (AMD EPYC).", "r²SCAN+rVV10 relaxation, 5 runs (40 atoms): from 7 s (32 k-points, 2 steps) to 36 s (36 k-points, 15 steps) on 16 vCPUs (AMD EPYC), summing to 91 s.", "r²SCAN+rVV10 single point with band energies, 2 runs (40 atoms, 32 k-points): 11 s (bands at 38 k-points) and 13 s (bands at 106 k-points) on 16 vCPUs (AMD EPYC).", "Together these used 38 vCPU-minutes."]}}